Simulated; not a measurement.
{"formula": "LiBeP", "space_group": "P4/nmm", "property": "surface energy and band edges", "of": {"face": "(1 0 0)", "termination": "half a plane of LiBeP, with LiBeP at 1.80 Å beneath it as cut"}, "method": {"name": "r²SCAN on a slab, with HSE06 for the band edges that are marked so", "program": "dft", "known_error": "In our tests on ten faces, ionisation energies were on average 0.4 eV off in HSE06 and 0.8 in r²SCAN, and up to 1.1 and 1.7 too low (MgO), and seven faces' affinities 0.3 and 0.4 eV off on average, and up to 0.9 and 1.2; the surface energy is untested."}, "notes": ["The band edges are the crystal's own, and leave out the face's states in the gap.", "The cut leaves half of one plane on each side, and a face that ends in a whole plane can have very different values.", "The cut breaks 18.5 Li–P (2.68 Å) and 9.2 Be–P (2.23 Å) bonds per nm², for the two new faces together.", "The slab is bare and stoichiometric. A learned potential (PET-OMat) chose its cut and starting positions, from which r²SCAN relaxed it, with its middle held. A reconstruction may have been missed.", "The remaining notes are on the crystal's structure and ground state.", "The gap in r²SCAN is typically 20 to 30% too narrow, by our tests."], "structure": {"origin_choice": 2, "cell": {"a": 3.608, "c": 6.003}, "sites": [["Li", "2c", 0.25, 0.25, 0.3535], ["Be", "2a", 0.75, 0.25, 0], ["P", "2c", 0.25, 0.25, 0.783]], "relaxed_in": "r²SCAN", "starting_structure": "a measured one from the Crystallography Open Database", "slab": {"atoms": 72, "thickness_A": 21.7, "surface_cell": {"a": 3.61, "b": 12.01, "gamma": 90.0}}}, "values": {"surface_energy_J_per_m2": 0.81, "ionisation_energy_eV": 4.55, "electron_affinity_eV": 3.03, "ionisation_energy_hse06_eV": 4.76, "electron_affinity_hse06_eV": 3.0, "gap_at_face_eV": 0.77, "filled_surface_states_above_valence_top_eV": 0.51, "empty_surface_states_below_conduction_bottom_eV": 0.24, "tensile_surface_stress_averaged_over_directions_N_per_m": 0.2, "outer_atoms_move_out_from_slab_middle_A": {"Li": -0.2, "Be": -0.25, "P": -0.01}}, "ground_state": {"method": "r²SCAN", "program": "dft", "energy_above_hull_meV_per_atom": 0, "magnetic_order": "none"}, "notes_on_the_results": {"notes": ["Another cut of this face gives 0.76 J/m²."]}, "run_times": {"this_property": ["The learned potential PET-OMat, first guess at the structure, which DFT may not use (6 atoms): 6 s on 4 vCPUs (AMD EPYC).", "The learned potential PET-OMat, screening and relaxations of candidate slabs, 3 runs (at most 128 atoms): from 35 s (1 face) to 2.5 min (12 faces) on 16 vCPUs, summing to 3.8 min.", "r²SCAN relaxation in a fixed cell (18 atoms, 25 k-points, cell with vacuum, 3 steps): 15 s on 4 vCPUs (Intel Xeon Platinum 8259CL).", "r²SCAN single point, 2 runs: 3 s (6 atoms, 144 k-points) and 8 s (18 atoms, 36 k-points, cell with vacuum) on 4 vCPUs (Intel Xeon 6975P-C).", "r²SCAN relaxation in a fixed cell, 7 runs (cell with vacuum): from 5 s (24 atoms, 15 k-points, 5 steps) to 41 s (48 atoms, 10 k-points, 5 steps) on 16 vCPUs, summing to 1.8 min.", "r²SCAN single point, 11 runs: from 6 s (6 atoms, 168 k-points) to 60 s (48 atoms, 10 k-points, cell with vacuum) on 4 vCPUs (Intel Xeon), summing to 3.7 min.", "r²SCAN single point, 4 runs (cell with vacuum): from 11 s (48 atoms, 12 k-points) to 37 s (72 atoms, 24 k-points) on 16 vCPUs (Intel Xeon), summing to 85 s.", "r²SCAN single point with band energies, 4 runs (cell with vacuum): from 9 s (24 atoms, 36 k-points, bands at 23 k-points) to 93 s (72 atoms, 24 k-points, bands at 21 k-points) on 16 vCPUs (Intel Xeon), summing to 2.5 min.", "r²SCAN single point with band energies, 2 runs (6 atoms, bands at 1 k-point): 6 s (128 k-points) and 6 s (108 k-points) on 4 vCPUs (Intel Xeon).", "HSE06 single point with band energies (6 atoms, 128 k-points, bands at 3 k-points): 13 s on 16 vCPUs (AMD EPYC).", "HSE06 single point, 4 runs (cell with vacuum): from 15 s (18 atoms, 16 k-points) to 2.1 min (48 atoms, 10 k-points) on 16 vCPUs (Intel Xeon), summing to 3.1 min.", "Together these used 3.7 vCPU-hours.", "These runs were for 4 cuts of its faces together."]}}